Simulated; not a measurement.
{"reaction": "[Mo(H₂O)₆]³⁺ + C₂O₄²⁻ ⇌ [Mo(C₂O₄)(H₂O)₄]⁺ + 2 H₂O", "what": "Binding of C₂O₄²⁻, to give Mo(III) with 1 × oxalate, at a net charge of +1", "ligand": {"name": "oxalate", "as_a_neutral_molecule": "C₂H₂O₄", "SMILES_without_its_movable_protons,_and_with_its_donors_numbered": "[O-:1]C(=[O:2])C([O-:3])=[O:4]"}, "about": "An equilibrium in water at 25 °C and infinite dilution, of the sort that decides what wet etches, cleans and polishes dissolve and keep in solution. A complex here has one central atom, and is given in its lowest form found, with whatever number of bound waters that has. Ions and ligands are crossed to fill series, so many of these species would really precipitate, polymerise or react further, or form too slowly to be seen, and none of that is considered.", "series": ["Binding of C₂O₄²⁻, to give M(III) with 1 × oxalate, at a net charge of +1", "Binding of L, with a charge of −2, to give Mo(III) with 1 × L, at a net charge of +1", "Binding of C₂O₄²⁻, to give Mo(III) with n × oxalate, at a net charge of +3 − 2n"], "method": {"solvent": "There are two models of the water, both inside a continuum. The fuller one gives each solute 12 explicit outer waters, beyond any that are bound to its centre. The other has no outer waters. The continuum has no hydrogen bonds, and hydrates small or highly charged ions too weakly, so without outer waters a reaction that neutralises charge is often too favourable by many powers of ten.", "structures": "The learned potential OrbMol-v2, with a cheap continuum and corrections from DFT, searched the number of bound waters, the donors, the protons' places, the shape and the conformation. The lowest forms were then relaxed in B3LYP-D4 by PySCF, in C-PCM water with SMD's radii, with def2-SVP on H to F, def2-TZVP on heavier atoms (less the main groups' f functions), and diffuse functions on N, chalcogens and halogens. They were ranked by their free energy in ωB97M-V, the main method, less 8 kJ/mol for each bound water, which is our estimate of its gain from outer waters. The lowest was given outer waters, as were any close second and any likely form with one or two more bound waters, which may last only among outer ones. The lowest of those was then taken, by that method and the potential's vibrations, or by DFT's own where those were in doubt. It's used in every method. The model with no outer waters uses the form from which that cluster was begun, which needn't be its own lowest. Except under its clusters, a species is described below as it is with no outer waters.", "outer_waters": "The learned potential searched about 250 arrangements of the outer waters on that form, and B3LYP-D4 relaxed the whole of the likeliest cluster in which the solute keeps its protons and ligands. Its vibrations are from one-sided differences of DFT's forces, less the potential's estimate of their anharmonic error. A solute X has the chemical potential of X(H₂O)₁₂, less that of (H₂O)₁₂ at a twelfth of the liquid's concentration. One minimum so stands for the liquid's many arrangements. Bound waters may come off as it relaxes, which leaves more than 12 outer ones, and those further ones are subtracted at water's own chemical potential. The solute's conformation isn't searched again among the waters, so it may keep an inner hydrogen bond that they would really open. A free ligand, or an ion with only water's ligands, usually has the mean of two or three independent searches. Any CCSD(T) value with outer waters is ωB97M-V's, plus what CCSD(T) changes in the reaction without them, in which each proton is for this counted as H₃O⁺ less H₂O. There is none if a species has another form among the waters.", "free_energies": "All methods share the terms for nuclear motion: a rigid rotor with B3LYP-D4's unscaled harmonic vibrations, from differences of its forces, with Grimme's free-rotor entropy for modes under about 100 cm⁻¹. Small imaginary wavenumbers, which waters' nearly free turns often give, count as real. The terms include the spin's multiplicity and the symmetry number, which for a complex and its clusters is that of its donors on the nearest ideal polyhedron, halved if it's chiral and its ligand isn't. A linear complex has the whole molecule's, if that is larger. Other forms, conformers and orbital degeneracy aren't counted. Solutes are at 1 mol/L, and water is the pure liquid.", "stand_ins": "So it searched again, with a closed-shell element standing in for the centre, for the outer waters of [Mo(H₂O)₆]³⁺, and for the outer waters of [Mo(C₂O₄)(H₂O)₄]⁺. DFT relaxed both results with the real element, and the second was taken if it was clearly lower or a new form.", "energies": "Final energies are single points by PySCF, in the def2-TZVPD basis with density fitting, in SMD's continuum of water at 25 °C, with SMD18's radii for Br and I and at least 2 Å for each metal. Elements past Kr have def2's scalar-relativistic core potentials, and there is no other relativity, no spin–orbit coupling and no counterpoise correction. The second continuum is C-PCM, with 1.2 times the van der Waals radii (1.32 Å for H, and at least 2.4 Å for metals) and no surface tensions. The values in a vacuum are on the same structures. There most ions with two or more negative charges don't bind their last electrons, which only the basis holds in. Open shells are unrestricted. Several fillings of the centre's open shell were tried where its levels lie close.", "water": "With outer waters, a water molecule's chemical potential is the step from (H₂O)₁₂ to (H₂O)₁₃, by the means of about 16 searches of each. Without them, it's that of one molecule in the continuum, at 55.34 mol/L.", "properties": "Charges, spins and Wiberg's bond orders are of ωB97M-V's orbitals in SMD, in intrinsic atomic orbitals that are built on the free atoms' Hartree–Fock orbitals. The frontier levels are that calculation's too, where the lowest empty one is often a diffuse state, and the dipole is about the centre of mass.", "tests": "Of 464 species that were searched again with twice the starts, 13 came out over 14 kJ/mol lower with outer waters, which is 2.5 powers of ten in a constant, and 13 as much higher. The largest fall was 25 kJ/mol. Of 925 searches of outer waters on ions that had several, 1 ended over 25 kJ/mol above their middle one, or the lower of two. Such a stray is left out, but wouldn't be noticed in a complex with a ligand, which nearly always has only one. In 189 reactions with no outer waters, ωB97M-V/def2-QZVPPD was 2.9 kJ/mol from the main method on average (4.2% of their free energies' mean size). In 189 reactions with no outer waters, ωB97M-V by Psi4 was 0.9 kJ/mol from the main method on average (1.3% of their free energies' mean size).", "runs": "The runs below include those on rival forms, whose warnings needn't apply to the forms that are used."}, "results": [{"model": "with 12 outer waters", "equation": "[Mo(H₂O)₆]³⁺ + C₂O₄²⁻ ⇌ [Mo(C₂O₄)(H₂O)₄]⁺ + 2 H₂O", "known_error": "Against 553 binding constants that were measured, or follow from measured constants, ωB97M-V's values with 12 outer waters were 2.5 powers of ten off on average (50% of their mean size), with a mean error of +1.8. The other methods' average misses were: PBE0-D3(BJ) 3.3, r²SCAN-D4 2.9, CCSD(T) 2.5 (on 131). Between like-charged cases that differ only in the ion or the ligand, the 2741 changes were off by 67% of their measured mean size, and 92% of the 1754 of a power of ten or more had the right sign. Within one oxidation state, the 2708 changes were off by 67% of their measured mean size, and 92% of the 1736 of a power of ten or more had the right sign. The check of ωB97M-V, whose marks were 2 powers of ten, 50% and 85%, was missed. For the 172 with a ligand that we class, like this one, as binding by two donors, the mean error was +2.3, with a standard deviation of 1.8. For the 22 with this case's charges, the mean error was +1.6, with a standard deviation of 1.7. For the 9 with this ligand, the mean error was +1.9, with a standard deviation of 1.5. Too few have this ion to give an error for those.", "scatter": "Independent searches of one solute's outer waters scatter by about 6 kJ/mol, which here is a standard deviation of about 1.3 in the value.", "log₁₀ K of binding": {"ωB97M-V": 11.0, "PBE0-D3(BJ)": 12.9, "r²SCAN-D4": 12.5}, "agreement": "The 3 methods agree in sign, and span 1.9, or 17% of ωB97M-V's value. They share the structures and the model of the water, whose errors aren't in that spread."}, {"model": "with no outer waters", "equation": "[Mo(H₂O)₆]³⁺ + C₂O₄²⁻ ⇌ [Mo(C₂O₄)(H₂O)₄]⁺ + 2 H₂O", "known_error": "Against 553 binding constants that were measured, or follow from measured constants, ωB97M-V's values with no outer waters were 9.3 powers of ten off on average (185% of their mean size), with a mean error of +9.3. The other methods' average misses were: PBE0-D3(BJ) 10.0, r²SCAN-D4 10.1, LC-ωPBE-D3(BJ) 10.4, CCSD(T) 9.1 (on 188). Between like-charged cases that differ only in the ion or the ligand, the 2741 changes were off by 121% of their measured mean size, and 93% of the 1754 of a power of ten or more had the right sign. Within one oxidation state, the 2708 changes were off by 120% of their measured mean size, and 93% of the 1736 of a power of ten or more had the right sign. The check of ωB97M-V, whose marks were 2 powers of ten, 50% and 85%, was missed. For the 172 with a ligand that we class, like this one, as binding by two donors, the mean error was +9.8, with a standard deviation of 4.6. For the 22 with this case's charges, the mean error was +14.4, with a standard deviation of 6.3. For the 9 with this ligand, the mean error was +8.8, with a standard deviation of 1.9. Too few have this ion to give an error for those.", "log₁₀ K of binding": {"ωB97M-V": 24.0, "PBE0-D3(BJ)": 24.7, "r²SCAN-D4": 25.4, "LC-ωPBE-D3(BJ)": 24.0}, "agreement": "The 4 methods agree in sign, and span 1.4, or 6% of ωB97M-V's value. They share the structures and the model of the water, whose errors aren't in that spread.", "in_another_continuum": {"ωB97M-V in C-PCM": 36.5}}], "free_energy's_parts_kJ_per_mol": {"ωB97M-V energy in a vacuum": -2414.6, "ωB97M-V SMD solvation": 2293.3, "B3LYP-D4 nuclear motion, with spin and symmetry": -15.7, "total with no outer waters": -137.0, "ωB97M-V change to the model with outer waters": 74.4, "total with 12 outer waters": -62.6}, "species": [{"species": "[Mo(H₂O)₆]³⁺", "spin": "quartet", "spins_tried": ["quartet"], "ωB97M-V_⟨S²⟩": 3.757, "coordination_number": 6, "shape": "octahedral", "bonds_to_the_centre": [{"donor": "H₂O", "B3LYP-D4_lengths_Å": [2.133, 2.134, 2.134, 2.136, 2.136, 2.136], "ωB97M-V_bond_orders": [0.38, 0.38, 0.38, 0.38, 0.38, 0.38]}], "ωB97M-V_charges_e": {"Mo": 1.62, "H₂O, on average": 0.23}, "ωB97M-V_spin_on_the_centre": 2.89, "most_positive_proton": {"on": "O", "ωB97M-V_charge_e": 0.454, "B3LYP-D4_bond_length_Å": 0.974}, "ωB97M-V_levels_eV": {"highest filled": -9.803, "lowest empty": 0.199}, "ωB97M-V_dipole_D": 5.13, "ωB97M-V_SMD_solvation_energy_kJ_per_mol": -1944.8, "B3LYP-D4_zero_point_energy_kJ_per_mol": 392.1, "symmetry_number": 24, "searched": {"relaxations by the learned potential": 264, "constitutions ranked by DFT": 4, "forms that DFT began to relax": 4}, "its_clusters_with_outer_waters": [{"hydrogen_bonds_given_to_the_outer_waters": 12, "hydrogen_bonds_taken_from_them": 3, "ωB97M-V_charge_on_them_e": 0.94, "B3LYP-D4_bonds_to_the_centre_Å": {"H₂O": [2.128, 2.128, 2.134, 2.15, 2.156, 2.162]}, "ωB97M-V_chemical_potential_less_that_with_no_outer_waters_kJ_per_mol": -83.3}, {"hydrogen_bonds_given_to_the_outer_waters": 12, "hydrogen_bonds_taken_from_them": 3, "ωB97M-V_charge_on_them_e": 0.89, "B3LYP-D4_bonds_to_the_centre_Å": {"H₂O": [2.122, 2.141, 2.144, 2.147, 2.154, 2.155]}, "ωB97M-V_chemical_potential_less_that_with_no_outer_waters_kJ_per_mol": -73.2}, {"hydrogen_bonds_given_to_the_outer_waters": 12, "hydrogen_bonds_taken_from_them": 3, "ωB97M-V_charge_on_them_e": 0.94, "B3LYP-D4_bonds_to_the_centre_Å": {"H₂O": [2.114, 2.132, 2.141, 2.143, 2.169, 2.171]}, "ωB97M-V_chemical_potential_less_that_with_no_outer_waters_kJ_per_mol": -76.7}]}, {"species": "C₂O₄²⁻", "spin": "singlet", "ωB97M-V_most_negative_donor's_charge_e": -0.78, "ωB97M-V_levels_eV": {"highest filled": -8.676, "lowest empty": 1.176}, "ωB97M-V_dipole_D": 0.0, "ωB97M-V_SMD_solvation_energy_kJ_per_mol": -932.7, "B3LYP-D4_zero_point_energy_kJ_per_mol": 61.3, "symmetry_number": 4, "searched": {"relaxations by the learned potential": 176, "constitutions ranked by DFT": 1, "forms that DFT began to relax": 2}, "its_clusters_with_outer_waters": [{"hydrogen_bonds_given_to_the_outer_waters": 0, "hydrogen_bonds_taken_from_them": 8, "ωB97M-V_charge_on_them_e": -0.58, "ωB97M-V_chemical_potential_less_that_with_no_outer_waters_kJ_per_mol": -24.8}, {"hydrogen_bonds_given_to_the_outer_waters": 0, "hydrogen_bonds_taken_from_them": 8, "ωB97M-V_charge_on_them_e": -0.53, "ωB97M-V_chemical_potential_less_that_with_no_outer_waters_kJ_per_mol": -19.6}, {"hydrogen_bonds_given_to_the_outer_waters": 0, "hydrogen_bonds_taken_from_them": 8, "ωB97M-V_charge_on_them_e": -0.59, "ωB97M-V_chemical_potential_less_that_with_no_outer_waters_kJ_per_mol": -25.5}]}, {"species": "[Mo(C₂O₄)(H₂O)₄]⁺", "spin": "quartet", "spins_tried": ["quartet"], "ωB97M-V_⟨S²⟩": 3.758, "coordination_number": 6, "shape": "octahedral", "opposite_each_other": ["H₂O and H₂O", "H₂O and carboxyl O of C₂O₄", "H₂O and carboxyl O of C₂O₄"], "bonds_to_the_centre": [{"donor": "carboxyl O of C₂O₄", "B3LYP-D4_lengths_Å": [2.065, 2.067], "ωB97M-V_bond_orders": [0.49, 0.49]}, {"donor": "H₂O", "B3LYP-D4_lengths_Å": [2.154, 2.155, 2.174, 2.181], "ωB97M-V_bond_orders": [0.35, 0.35, 0.32, 0.32]}], "ωB97M-V_charges_e": {"Mo": 1.53, "C₂O₄": -1.35, "H₂O, on average": 0.21}, "ωB97M-V_spin_on_the_centre": 2.85, "most_positive_proton": {"on": "O", "ωB97M-V_charge_e": 0.449, "B3LYP-D4_bond_length_Å": 0.973}, "ωB97M-V_levels_eV": {"highest filled": -8.863, "lowest empty": 0.429}, "ωB97M-V_dipole_D": 24.44, "ωB97M-V_SMD_solvation_energy_kJ_per_mol": -522.6, "B3LYP-D4_zero_point_energy_kJ_per_mol": 329.6, "symmetry_number": 2, "searched": {"relaxations by the learned potential": 220, "constitutions ranked by DFT": 16, "forms that DFT began to relax": 7}, "B3LYP-D4_harmonic_wavenumbers_cm⁻¹": "29 54 61 67 92 98 106 113 122 130 137 147 172 204 298 341 343 364 376 395 404 412 443 474 478 480 543 585 642 662 668 698 793 844 904 1264 1373 1574 1580 1587 1588 1702 1720 3712 3714 3722 3723 3784 3785 3795 3797", "B3LYP-D4_atoms_Å": "Mo 0.000 0.000 0.000; O -0.247 -0.516 1.984; C -1.451 -0.791 2.386; O -1.759 -1.123 3.522; C -2.530 -0.659 1.262; O -2.042 -0.297 0.117; O -3.710 -0.885 1.493; O 2.163 0.280 -0.033; O 0.065 0.557 -2.101; O -0.177 2.088 0.501; O 0.330 -2.073 -0.485; H 2.527 1.010 0.497; H 2.717 -0.498 0.155; H 0.916 0.491 -2.568; H -0.608 0.185 -2.697; H -0.641 2.301 1.330; H -0.548 2.678 -0.179; H -0.075 -2.728 0.111; H 0.113 -2.356 -1.391", "its_clusters_with_outer_waters": [{"hydrogen_bonds_given_to_the_outer_waters": 8, "hydrogen_bonds_taken_from_them": 5, "ωB97M-V_charge_on_them_e": 0.46, "B3LYP-D4_bonds_to_the_centre_Å": {"carboxyl O of C₂O₄": [2.092, 2.104], "H₂O": [2.126, 2.147, 2.157, 2.175]}, "ωB97M-V_chemical_potential_less_that_with_no_outer_waters_kJ_per_mol": -44.7}], "the_first_cluster's_B3LYP-D4_atoms_Å": "Mo 0.000 0.000 0.000; O -0.524 -0.595 1.936; C -1.769 -0.821 2.196; O -2.210 -1.237 3.264; C -2.721 -0.509 1.000; O -2.098 -0.134 -0.073; O -3.934 -0.616 1.120; O 2.153 0.187 0.246; O 0.457 0.538 -2.038; O -0.209 2.035 0.579; O 0.142 -2.084 -0.497; H 2.485 0.957 -0.291; H 2.482 0.311 1.185; H 1.159 1.235 -2.083; H -0.288 0.777 -2.674; H 0.477 2.407 1.209; H -0.380 2.688 -0.152; H 0.688 -2.610 0.164; H 0.601 -2.214 -1.371; O 3.517 -2.064 -0.671; H 3.151 -1.211 -0.344; H 4.479 -1.947 -0.697; O 2.913 0.478 2.766; H 2.497 -0.328 3.170; H 3.862 0.429 2.958; O 1.789 -3.380 1.136; H 1.777 -2.887 1.989; H 2.575 -3.049 0.652; O -1.535 1.056 -3.656; H -2.213 1.438 -3.048; H -1.356 1.747 -4.312; O 1.623 -2.028 -2.748; H 2.435 -2.061 -2.196; H 1.382 -1.081 -2.769; O 1.538 2.863 2.384; H 2.175 3.522 2.069; H 2.075 2.067 2.599; O 1.487 -1.719 3.368; H 0.748 -1.304 2.862; H 1.036 -1.986 4.200; O -0.467 -2.117 5.316; H -1.099 -1.820 4.622; H -0.744 -3.020 5.535; O 2.545 2.170 -1.512; H 2.307 3.091 -1.227; H 3.333 2.250 -2.069; O -3.098 1.954 -1.598; H -4.061 2.059 -1.575; H -2.886 1.192 -1.013; O -0.933 3.646 -1.443; H -1.812 3.201 -1.485; H -0.491 3.368 -2.261; O 1.744 4.662 -0.775; H 0.772 4.587 -0.786; H 1.965 4.909 0.137"}], "run_times": ["a search by a learned potential (OrbMol-v2, with a cheap continuum), with single points by B3LYP-D4 in C-PCM water in PySCF, 3 runs (3 to 19 atoms): 18 to 160 s each on 8 vCPUs (AMD EPYC).", "relaxation of the likeliest forms by B3LYP-D4 in C-PCM water, in PySCF, 2 runs (19 atoms): 290 to 478 s each on 8 vCPUs (AMD EPYC).", "a search by a learned potential (OrbMol-v2, with a cheap continuum), with single points and forces by B3LYP-D4 in C-PCM water in PySCF (19 atoms): 157 s on 8 vCPUs (AMD EPYC).", "relaxation of the likeliest forms by B3LYP-D4 in C-PCM water, in PySCF, 2 runs (3 to 6 atoms): 17 to 27 s each on 4 vCPUs (AMD EPYC).", "vibrations by B3LYP-D4 in C-PCM water, in PySCF, 2 runs (3 to 6 atoms): 5 to 36 s each on 4 vCPUs (AMD EPYC).", "def2-TZVPD single points in PySCF, in four functionals in SMD water, and in ωB97M-V also in C-PCM and a vacuum, 11 runs (3 to 22 atoms): 11 to 1,585 s each on 4 vCPUs (AMD EPYC, Intel Xeon).", "vibrations by B3LYP-D4 in C-PCM water, in PySCF, 3 runs (19 atoms): 240 to 498 s each on 16 vCPUs (AMD EPYC, Intel Xeon).", "a search of outer waters by a learned potential (OrbMol-v2, with a cheap continuum), 7 runs (42 to 55 atoms): 415 to 1,243 s each on 32 vCPUs (AMD EPYC, Intel Xeon).", "relaxation with outer waters by B3LYP-D4 in C-PCM water, in PySCF, 9 runs (42 to 55 atoms): 591 to 2,362 s each on 16 vCPUs (AMD EPYC, Intel Xeon).", "a search of outer waters by a learned potential (OrbMol-v2, with a cheap continuum), with a closed-shell stand-in for the centre, 4 runs (55 atoms): 1,571 to 1,913 s each on 32 vCPUs (AMD EPYC).", "vibrations with outer waters by B3LYP-D4 in C-PCM water, in PySCF, 16 runs (42 to 55 atoms): 1,340 to 4,613 s each on 32 vCPUs (AMD EPYC, Intel Xeon).", "def2-TZVPD single points in PySCF, in three functionals in SMD water, 6 runs (42 to 55 atoms): 539 to 1,323 s each on 16 vCPUs (AMD EPYC).", "a search by a learned potential (OrbMol-v2, with a cheap continuum), with single points and forces by B3LYP-D4 in C-PCM water in PySCF (22 atoms): 562 s on 16 vCPUs (AMD EPYC).", "relaxation of the likeliest forms by B3LYP-D4 in C-PCM water, in PySCF (22 atoms): 1,682 s on 16 vCPUs (Intel Xeon).", "relaxation with outer waters by B3LYP-D4 in C-PCM water, in PySCF, 2 runs (55 atoms): 832 to 1,175 s each on 32 vCPUs (AMD EPYC, Intel Xeon).", "def2-TZVPD single points in PySCF, in three functionals in SMD water (55 atoms): 1,521 s on 32 vCPUs (AMD EPYC)."]}